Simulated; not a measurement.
{"formula": "Ca2Br3Cl", "space_group": "C2/m", "property": "band gap", "method": {"name": "HSE06, without phonons or spin–orbit coupling, but for the values that name the coupling", "program": "dft"}, "notes": ["Coordinates of k are in the reciprocal axes of the conventional cell."], "structure": {"cell": {"a": 17.119, "b": 4.202, "c": 12.408, "beta": 123.67}, "sites": [["Ca", "4i", 0.1251, 0, 0.3629], ["Ca", "4i", 0.3773, 0, 0.1223], ["Br", "4i", 0.0619, 0, 0.6894], ["Br", "4i", 0.1885, 0, 0.0691], ["Br", "4i", 0.3186, 0, 0.4454], ["Cl", "4i", 0.4403, 0, 0.81]], "relaxed_in": "r²SCAN+rVV10", "starting_structure": "a calculated one from the Alexandria database"}, "values": {"band_gap_eV": 5.88, "gap_type": "indirect", "valence_top_at": "Γ", "conduction_bottom_at": "zone-boundary point k = (1, 0, 0)", "least_direct_gap_eV": 6.01, "least_direct_gap_at": "Γ", "band_gap_with_spin_orbit_eV": 5.8}, "ground_state": {"method": "r²SCAN+rVV10", "program": "dft", "energy_above_hull_meV_per_atom": 10, "band_gap_eV": 5.03, "magnetic_order": "none"}, "notes_on_the_results": {"notes": ["The gap with spin–orbit coupling is HSE06's, less the 0.08 eV that the coupling takes from the gap in r²SCAN on this structure."], "on_the_method": {"known_error": "In our tests on ten ionic halides to which it gave 4 to 6 eV, HSE06 was 1.1 to 2.6 eV narrower than the measured band gap."}}, "run_times": {"this_property": ["HSE06 single point with band energies (12 atoms, 24 k-points, bands at 4 k-points): 16 s on 16 vCPUs (AMD EPYC).", "r²SCAN single point, 2 runs (12 atoms): 12 s (108 k-points) and 19 s (36 k-points) on 4 vCPUs.", "r²SCAN single point with band energies (12 atoms, 36 k-points, bands at 64 k-points): 8 s on 16 vCPUs (AMD EPYC).", "r²SCAN single point with band energies (12 atoms, 36 k-points, bands at 27 k-points): 13 s on 4 vCPUs (AMD EPYC).", "r²SCAN+SOC single point with band energies (12 atoms, 36 k-points, with a search for the band edges over many further k-points): 13 s on 16 vCPUs (AMD EPYC).", "Together these used 13 vCPU-minutes.", "Of these, the runs added for a study of the band edges with spin–orbit coupling (methods run: r²SCAN, r²SCAN+SOC) used 8.5 vCPU-minutes.", "A calculation may also rest on runs that weren't added for it."]}}